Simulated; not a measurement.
{"formula": "OsAl2", "space_group": "I4/mmm", "property": "relaxed structure and ground state", "method": {"name": "BEEF-vdW", "program": "VASP 6.6.1", "in_general": "The crystal is relaxed with density functional theory in VASP, a plane-wave PAW code, using BEEF-vdW, a nonlocal van der Waals functional that was trained on molecules, solids and surfaces, with spin. DFT starts from a learned potential's guess (PET-MAD or PET-OMat) where that lies near the starting structure, and from the starting structure too where the guess goes far. A few collinear magnetic orders are tried wherever a moment survives, and the relaxation keeps the starting symmetry unless such an order lowers it. All this is at 0 K, for perfectly ordered crystals, without zero-point energy, spin–orbit coupling or a Hubbard U. VASP gives the energies, forces and stresses, and our own optimiser moves the atoms and the cell, with the stress corrected for the finite cutoff."}, "values": {"volume_Å3_per_atom": 14.08, "density_g_per_cm3": 9.6, "formation_energy_eV_per_atom": -0.562, "band_gap_eV": 0.32, "least_direct_gap_eV": 1.23, "magnetic_order": "none"}, "structure": {"cell": {"a": 3.183, "c": 8.342}, "sites": [["Os", "2a", 0, 0, 0], ["Al", "4e", 0, 0, 0.3379]], "relaxed_in": "BEEF-vdW", "starting_structure": "a calculated one from the Materials Project", "before_relaxation": {"space_group": "I4/mmm", "cell": {"a": 3.155, "c": 8.303}, "sites": [["Os", "2a", 0, 0, 0], ["Al", "4e", 0, 0, 0.3387]]}}, "notes_on_the_results": {"notes": ["Relaxed OsAl₂: space group I4/mmm, 3 atoms in the primitive cell, 14.08 Å³ per atom, 9.60 g/cm³", "Neighbours: Os has 10 Al (8 at 2.63 and 2 at 2.82 Å). Al has 5 Os (4 at 2.63 and 1 at 2.82 Å) and 5 Al (4 at 2.69 and 1 at 2.70 Å). The shortest Os–Os distance is 3.18 Å.", "Formation energy: −0.562 eV per atom, from hcp Os (space group P6_3/mmc) and fcc Al (space group Fm-3m).", "Magnetism: no moments survive from a start with parallel spins.", "Band gap (BEEF-vdW): 0.32 eV, indirect, from a point near k = (0.22, 0.22, 0) to a point near k = (0.32, 0.31, 1). The least direct gap is 1.23 eV, at a point near k = (0.5, 0.34, 0.5). Here k is in the reciprocal axes of the conventional cell."]}, "run_times": {"this_calculation": ["VASP, BEEF-vdW single point, 2 runs (3 atoms): 14 s (512 k-points) and 21 s (128 k-points, spin-polarised, light settings) on 16 vCPUs.", "The learned potential PET-OMat, finite-difference Hessian to precondition DFT's relaxation (3 atoms): 10 s on 4 vCPUs (AMD EPYC).", "VASP, BEEF-vdW relaxation (3 atoms, 200 k-points, 4 steps): 36 s on 16 vCPUs (Intel Xeon).", "VASP, BEEF-vdW single point with band energies (3 atoms, 512 k-points, bands at 384 k-points): 33 s on 16 vCPUs (Intel Xeon).", "Together these used 28 vCPU-minutes."]}}